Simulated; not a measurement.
{"formula": "LiPO3", "space_group": "P2_1/c", "property": "relaxed structure and formation energy", "method": {"name": "r²SCAN", "program": "dft", "known_error": "On oxides and halides in our tests, it missed measured formation enthalpies by 0.07 eV per atom and volumes by 1% on average. Its competing phases and elements may have used any of our builds. Put on one zero, their energies agreed within 0.13 meV per atom in nine of ten, but about one magnetic run in fifty ended in another state."}, "notes": ["The hull is built from a list of measured and predicted phases of these elements, in the same method. Most of those were relaxed by a learned potential and then loosely by DFT, which in a few left the potential's cell as it was.", "A label such as Li1 counts that element's sites, in the structure's order.", "The formation energy is relative to bcc Li, black P (measured enthalpies usually start from red P or else from white P, which lies higher) and O₂ molecules.", "The gap in r²SCAN is typically 20 to 30% too narrow, by our tests."], "structure": {"cell": {"a": 5.345, "b": 16.985, "c": 8.808, "beta": 117.03}, "sites": [["Li", "4e", 0.0967, 0.1904, 0.2804], ["Li", "4e", 0.0716, 0.5204, 0.3705], ["Li", "4e", 0.1844, 0.1569, 0.9435], ["P", "4e", 0.3823, 0.599, 0.1893], ["P", "4e", 0.3801, 0.6909, 0.9045], ["P", "4e", 0.4969, 0.5634, 0.7201], ["O", "4e", 0.1306, 0.7186, 0.7498], ["O", "4e", 0.1567, 0.6034, 0.2441], ["O", "4e", 0.1885, 0.5586, 0.6045], ["O", "4e", 0.26, 0.6328, 0.0001], ["O", "4e", 0.3078, 0.0669, 0.8577], ["O", "4e", 0.3335, 0.1323, 0.1986], ["O", "4e", 0.4165, 0.2466, 0.4705], ["O", "4e", 0.4168, 0.5087, 0.1478], ["O", "4e", 0.4324, 0.1341, 0.6487]], "relaxed_in": "r²SCAN", "before_relaxation": {"source": "a measured one from the Crystallography Open Database", "space_group": "P2_1/c", "cell": {"a": 5.321, "b": 17.032, "c": 8.845, "beta": 116.97}, "sites": [["Li", "4e", 0.045, 0.183, 0.243], ["Li", "4e", 0.08, 0.517, 0.366], ["Li", "4e", 0.184, 0.153, 0.938], ["P", "4e", 0.3884, 0.5989, 0.1872], ["P", "4e", 0.3936, 0.6919, 0.9052], ["P", "4e", 0.4978, 0.5653, 0.7176], ["O", "4e", 0.1346, 0.7196, 0.7546], ["O", "4e", 0.1717, 0.6054, 0.2467], ["O", "4e", 0.1934, 0.5603, 0.6054], ["O", "4e", 0.2789, 0.6314, 0.0039], ["O", "4e", 0.3063, 0.0669, 0.8553], ["O", "4e", 0.3184, 0.1292, 0.1984], ["O", "4e", 0.3947, 0.2442, 0.4697], ["O", "4e", 0.4223, 0.5083, 0.1513], ["O", "4e", 0.4264, 0.1356, 0.6464]]}}, "values": {"formation_energy_eV_per_atom": -2.455, "energy_above_hull_meV_per_atom": 0, "cohesive_energy_eV_per_atom": 5.15, "band_gap_eV": 6.45, "gap_is_direct": true, "least_direct_gap_eV": 6.45, "density_g_per_cm3": 2.4, "volume_Å3_per_atom": 11.87, "magnetic_order": "none", "dimensions_of_bonding": 3, "is_polar": false, "nearest_neighbours_Å": {"P–O": 1.48, "Li–O": 1.91}, "neighbours": {"Li1": "4 O at 1.91 to 2.01 Å [LiO₄, with angles of 89 to 146°]", "Li2": "5 O (4 at 1.97 to 2.01 and 1 at 2.73 Å) [distorted LiO₅ square pyramid; 2 more O at 3.15 to 3.18 Å]", "Li3": "5 O (4 at 1.95 to 2.06 and 1 at 2.48 Å)", "P1, P2 and P3": "4 O at 1.48 to 1.61 Å", "O1, O2, O5 and O7": "1 P at 1.48 to 1.49 Å and 2 Li at 1.91 to 2.06 Å", "O3 and O6": "1 P at 1.50 Å and 3 Li (2 at 1.97 to 2.06 and 1 at 2.48 to 2.73 Å)", "O4, O8 and O9": "2 P at 1.59 to 1.61 Å (126 to 134° apart)"}, "shortest_distances_of_other_pairs_Å": {"Li–Li": 2.8, "Li–P": 2.91}, "lowest_mixture_of_other_formulas": [{"formula": "Li4P2O7", "space_group": "P2_1/c", "share_of_atoms": 0.65, "formation_energy_eV_per_atom": -2.542, "structure_is_from": "the Materials Project"}, {"formula": "P2O5", "space_group": "Pnma", "share_of_atoms": 0.35, "formation_energy_eV_per_atom": -2.118, "structure_is_from": "the Materials Project"}], "energy_above_that_mixture_meV_per_atom": -61}, "measured": ["Measured at an unlisted temperature: a = 5.321 Å, b = 17.032 Å, c = 8.845 Å and β = 116.97° (Ben-Chaabane et al., European Journal of Solid State and Inorganic Chemistry, 1998; COD 1000148). The relaxed volume is 0.3% smaller. In the measured cell, the relaxed fractional coordinates put the farthest atom 0.34 Å from its measured place. One Li atom's 3 nearest O in the measured crystal lie at a mean of 1.87 Å, and in the relaxed one the same atoms lie at a mean of 1.95 Å. Either the calculation or the measurement may be at fault, since published coordinates are often much less sure than the cell.", "Measured on LiPO3 (monoclinic, P2/c): density 2.461 g/cm³.", "Measured on LiPO3 (phase not stated): density 2.461 g/cm³.", "Measured on LiPO3 (monoclinic, P2/c): formation enthalpy -2.601 eV/atom (298 K).", "Measured on LiPO3 (monoclinic, P2/c): formation enthalpy -1254.8 kJ/mol (298 K).", "Measured: volume 11.91 Å³/atom (diffraction)."], "notes_on_the_results": {"notes": ["DFT reaches this structure both by itself and after a learned potential has taken the relaxation's first steps. No distortion of lower symmetry was looked for, except any that an order of spins or orbitals brings, so the crystal may be unstable against one.", "Its formula gives only the ratio of its atoms. Judged by their distances, some form P6O18 groups.", "Through its 4 O, Li1 shares edges with 2 Li, and corners with 1 Li (Li–O–Li 108°) and 4 P. Through its 5 O, Li2 shares edges with 4 Li, and corners with 5 P. Through its 5 O, Li3 shares edges with 3 Li, and corners with 1 Li (Li–O–Li 108°) and 5 P. Through their 4 O, P1 and P3 each share corners with 5 Li and 2 P (P–O–P 126 to 134°). Through its 4 O, P2 shares corners with 4 Li and 2 P (P–O–P 134°).", "Another structure of this formula, in space group P2/c, lies 3 meV per atom below the crystal, which counts as a tie, and its volume is about 3% smaller.", "The relaxed crystal is itself among the listed phases, one from the Materials Project, and the Materials Project or the COD lists a sample in its space group.", "No moments survive from a start with parallel spins.", "The band gap is direct, at Γ."]}, "run_times": {"relaxation_and_ground_state": ["The learned potential PET-MAD, first guess at the structure, which DFT may not use (60 atoms): 23 s on 4 vCPUs (AMD EPYC).", "r²SCAN single point, 3 runs (60 atoms): from 18 s (18 k-points, spin-polarised) to 23 s (72 k-points) on 16 vCPUs (AMD EPYC), summing to 59 s.", "r²SCAN relaxation, 2 runs (60 atoms, 6 steps): 16 s (10 k-points) and 21 s (18 k-points) on 16 vCPUs (AMD EPYC).", "r²SCAN single point with band energies, 2 runs (60 atoms, 18 k-points): 10 s (bands at 5 k-points) and 35 s (bands at 44 k-points) on 16 vCPUs (AMD EPYC).", "Together these used 39 vCPU-minutes."]}}